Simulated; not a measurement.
{"formula": "Fr2KTlBr6", "space_group": "Fm-3m", "property": "refractive index and optical absorption", "method": {"name": "r²SCAN+rVV10 by independent particles, moved to HSE06's gap, without excitons, local fields, phonons or spin–orbit coupling", "program": "dft", "known_error": "In our tests on 54 crystals with direct gaps over 1.2 eV, it missed the refractive index measured below the gap by 3% on average, while Abbe numbers were about a quarter too high, and absorption near the edge was often only half the measured."}, "notes": ["If p, d or f levels of Tl form a band edge, spin–orbit coupling mixes them, which can brighten a weak or forbidden transition, though not one that parity forbids.", "The onsets share the error of HSE06's gap. In our tests on 150 semiconductors to which it gave 1 to 4 eV, HSE06 missed the measured gap by 0.3 eV on average, and was up to about 1 eV too narrow in ionic ones.", "The remaining notes are on the crystal's structure and ground state.", "Nearly all the compounds of Fr from which the hull is built are copies of like elements' compounds, so a missing competing phase is likelier than usual.", "The gap of a halide in r²SCAN+rVV10 is typically 25 to 35% too narrow, by our tests."], "caution": "Some of these results are doubtful; see the notes after them.", "structure": {"cell": {"a": 11.584}, "sites": [["Fr", "8c", 0.25, 0.25, 0.25], ["K", "4a", 0, 0, 0], ["Tl", "4b", 0.5, 0.5, 0.5], ["Br", "24e", 0.264, 0, 0]], "relaxed_in": "r²SCAN+rVV10", "starting_structure": "a guess, made by putting other elements into another crystal's structure, with its cell estimated from like compounds, by learned potentials and a fit to DFT's volumes"}, "values": {"refractive_index_at_long_wavelengths": 1.83, "electronic_permittivity": 3.36, "refractive_index_at_589_nm": 1.91, "abbe_number": null, "onset_of_direct_absorption_at_1_per_μm_eV": 2.9, "onset_above_band_gap_eV": 0.31, "onset_of_direct_absorption_at_10_per_μm_eV": 3.44, "direct_absorption_at_589_nm_per_μm": 0, "efficiency_of_an_ideal_solar_cell_0.5_μm_thick_by_direct_absorption_percent": 5.2}, "ground_state": {"method": "r²SCAN+rVV10", "program": "dft", "energy_above_hull_meV_per_atom": 21, "magnetic_order": "none"}, "notes_on_the_results": {"notes": ["Every transition is moved up by 0.69 eV, which makes the least direct gap 2.58 eV, as in HSE06. That is also its band gap.", "The transition across r²SCAN+rVV10's least direct gap, at Γ, is forbidden or nearly so: its Kane energy 2|p|²/m is under 0.01 eV. The first transition at that point whose mean Kane energy is 1 eV or more lies 0.32 eV higher.", "Direct absorption that is under 1 per μm, but can still matter in a thick piece, begins at the least direct gap of 2.58 eV.", "Up to 10 eV, the mean ε₂, smoothed by 0.1 eV, has peaks of 1.9 at 3.7 eV, 6.4 at 5.3 eV and 4.8 at 8.0 eV.", "The index rises by 0.0786 from 656 to 486 nm, for an Abbe number of 11.6, which doesn't count, since the crystal absorbs at or near those wavelengths.", "Sunlight (AM1.5G) offers 5.3 mA/cm² above the band gap of 2.58 eV, of which a film 500 nm thick on a mirror, with no reflection at its front, absorbs 2.5. With only the radiative loss of a perfect absorber with that gap, a film's efficiency would be 5.2%.", "Spin–orbit coupling, which is left out, narrows the least direct gap by 0.10 eV, and may move the onsets by as much."]}, "run_times": {"this_property": ["HSE06 single point with band energies (10 atoms, 3×3×3 k-mesh, bands at 3 k-points): 15 s on 16 vCPUs (Intel Xeon).", "r²SCAN+rVV10 single point with independent-particle optics, 2 runs (10 atoms, 4×4×4 k-mesh): 29 s (1 k-point for the optics, 22 empty bands) and 3.8 min (66 empty bands, k·p interpolation between the k-points) on 4 vCPUs (Intel Xeon).", "Together these used 21 vCPU-minutes."]}}